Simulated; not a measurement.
{"formula": "CaIr2Al4", "space_group": "Pnma", "property": "plasma frequency and Fermi velocity", "method": {"name": "r²SCAN", "program": "The DFT code and BoltzTraP2 26.3.1", "known_error": "In our tests on 28 metals, its plasma frequencies missed the measured ones by 13% in the median and were mostly too high, most of all in the magnets Fe and FeSn, at 1.7 and 2.6 times the measured."}, "notes": ["BoltzTraP2 interpolated the bands from 1400 irreducible k-points. The sums over the Fermi surface are at 300 K, without spin–orbit coupling. The plasma frequency is Drude's, unscreened. All electrons are taken to have one mean free path λ, which isn't calculated. Correlations that make electrons heavier are left out."], "values": {"plasma_frequency_eV": 3.52, "rms_fermi_velocity_1e5_m_per_s": 4.19, "resistivity_times_mean_free_path_1e-16_ohm_m2": 17.8, "lowest_plasma_frequency_eV": 2.81, "highest_plasma_frequency_eV": 4.37, "resistivity_times_mean_free_path_along_best_axis_1e-16_ohm_m2": 12.0, "resistivity_times_mean_free_path_along_worst_axis_1e-16_ohm_m2": 27.3}, "structure": {"cell": {"a": 17.039, "b": 4.272, "c": 6.661}, "sites": [["Ca", "4c", 0.143, 0.25, 0.0328], ["Ir", "4c", 0.2119, 0.25, 0.5601], ["Ir", "4c", 0.4632, 0.25, 0.7476], ["Al", "4c", 0.0671, 0.25, 0.4879], ["Al", "4c", 0.2964, 0.25, 0.2551], ["Al", "4c", 0.3169, 0.25, 0.8517], ["Al", "4c", 0.4708, 0.25, 0.3635]], "relaxed_in": "r²SCAN", "starting_structure": "a calculated one from the Alexandria database"}, "ground_state": {"method": "r²SCAN", "program": "dft", "energy_above_hull_meV_per_atom": 127, "magnetic_order": "none"}, "notes_on_the_results": {"notes": ["The plasma frequency is 4.37 eV along b, 3.18 along c and 2.81 along a, with a root mean square of 3.52. On their own k-mesh, these sums have 0.47 states per eV and atom at the Fermi level.", "The resistivity times λ is 12.0 × 10⁻¹⁶ Ω m² along b, 20.6 along c and 27.3 along a, with a harmonic mean of 17.8."]}, "run_times": {"this_property": ["r²SCAN single point with band energies, 11 runs (28 atoms, 100 k-points): from 27 s (bands at 42 k-points) to 95 s (bands at 320 k-points) on 16 vCPUs, summing to 11 min.", "BoltzTraP2, band interpolation and Boltzmann transport, 5 runs (28 atoms, 18 bands): from 2 s (42 irreducible k-points) to 15 s (1,400 irreducible k-points) on 4 vCPUs (AMD EPYC), summing to 28 s.", "Together these used 2.9 vCPU-hours."]}}